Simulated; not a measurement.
{"formula": "SrHgSiS4", "space_group": "Ama2", "property": "relaxed structure and formation energy", "method": {"name": "r²SCAN+rVV10", "program": "dft"}, "notes": ["A learned potential took the relaxation's first steps, and DFT finished it. No distortion of lower symmetry was looked for, except any that an order of spins or orbitals brings, so the crystal may be unstable against one.", "The values with spin–orbit coupling rest on a further run, with no atom moved. All the others leave it out.", "The hull is built from a list of measured and predicted phases of these elements, in the same method. Most of those were relaxed by a learned potential and then loosely by DFT, which in a few left the potential's cell as it was.", "A label such as S1 counts that element's sites, in the structure's order.", "Our list of phases has no other structure of this formula, so none was compared.", "The gap in r²SCAN+rVV10 is typically 20 to 30% too narrow, by our tests."], "structure": {"cell": {"a": 10.273, "b": 10.185, "c": 6.376}, "sites": [["Sr", "4a", 0, 0, 0], ["Hg", "4b", 0.25, 0.1717, 0.4449], ["Si", "4b", 0.25, 0.2846, 0.9836], ["S", "4b", 0.25, 0.1023, 0.8097], ["S", "4b", 0.25, 0.4338, 0.7549], ["S", "8c", 0.0828, 0.2776, 0.1825]], "relaxed_in": "r²SCAN+rVV10", "before_relaxation": {"source": "a calculated one, made by putting other elements into a structure from the Materials Project or the Crystallography Open Database and relaxing it with the learned potential PET-OMat", "space_group": "Ama2", "cell": {"a": 10.508, "b": 10.393, "c": 6.426}, "sites": [["Sr", "4a", 0, 0, 0], ["Hg", "4b", 0.25, 0.1654, 0.4452], ["Si", "4b", 0.25, 0.2833, 0.9879], ["S", "4b", 0.25, 0.1029, 0.8149], ["S", "4b", 0.25, 0.4306, 0.7588], ["S", "8c", 0.0853, 0.2742, 0.1861]]}}, "values": {"formation_energy_eV_per_atom": -1.167, "energy_above_hull_meV_per_atom": 0, "cohesive_energy_eV_per_atom": 4.0, "band_gap_eV": 2.26, "gap_is_direct": false, "least_direct_gap_eV": 2.65, "density_g_per_cm3": 4.43, "volume_Å3_per_atom": 23.83, "magnetic_order": "none", "formation_energy_with_spin_orbit_eV_per_atom": -1.169, "band_gap_with_spin_orbit_eV": 2.25, "least_direct_gap_with_spin_orbit_eV": 2.63, "dimensions_of_bonding": 3, "is_polar": true, "nearest_neighbours_Å": {"Si–S": 2.11, "Hg–S": 2.43, "Sr–S": 3.03}, "neighbours": {"Sr": "8 S at 3.03 to 3.17 Å", "Hg": "4 S (1 at 2.43, 2 at 2.63 and 1 at 2.71 Å) [HgS₄, with angles of 82, 95, 100 and 137°]", "Si": "4 S (1 at 2.11, 2 at 2.14 and 1 at 2.16 Å) [SiS₄ tetrahedron, angles 105 to 116°]", "S1": "1 Si at 2.16 Å, 1 Hg at 2.43 Å (Si–S–Hg 104°) and 2 Sr at 3.03 Å", "S2": "1 Si at 2.11 Å, 1 Hg at 2.71 Å (Si–S–Hg 110°) and 2 Sr at 3.11 Å", "S3": "1 Si at 2.14 Å, 1 Hg at 2.63 Å (Si–S–Hg 82°) and 2 Sr at 3.15 and 3.17 Å"}, "shortest_distances_of_other_pairs_Å": {"Hg–Si": 3.16, "Sr–Si": 3.87}, "lowest_mixture_of_other_formulas": [{"formula": "SrSi2S5", "space_group": "I-42d", "share_of_atoms": 0.381, "formation_energy_eV_per_atom": -1.238, "structure_is_from": "our own calculations"}, {"formula": "Sr2SiS4", "space_group": "P2_1/m", "share_of_atoms": 0.333, "formation_energy_eV_per_atom": -1.84, "structure_is_from": "the Materials Project"}, {"formula": "HgS", "space_group": "P3_221", "share_of_atoms": 0.286, "formation_energy_eV_per_atom": -0.242, "structure_is_from": "the Materials Project"}], "energy_above_that_mixture_meV_per_atom": -13}, "notes_on_the_results": {"notes": ["Through its 8 S, Sr shares edges with 2 Sr, 2 Hg and 2 Si, and corners with 4 Sr, 4 Hg and 4 Si. Through its 4 S, Hg shares edges with 2 Sr and 1 Si, and corners with 4 Sr and 2 Si. Through its 4 S, Si shares edges with 2 Sr and 1 Hg, and corners with 4 Sr and 2 Hg.", "The formation energy is relative to fcc Sr (ferromagnetic in r²SCAN+rVV10, unlike the real metal; the moments lower that metal by about 8 meV per Sr atom), solid Hg, diamond Si and orthorhombic S₈.", "The relaxed crystal is itself among the listed phases, one from our own calculations.", "No moments survive from a start with parallel spins.", "The band gap is indirect, from the zone-boundary point k = (0, 1, 0) to the zone-boundary point k = (0, 0.5, 0.5). The least direct gap lies at the zone-boundary point k = (0, 1, 0). Here k is in the reciprocal axes of the conventional cell."], "on_the_method": {"known_error": "On compounds with a large volume per atom in our tests, it missed measured formation enthalpies by 0.06 eV per atom and volumes by 1.7% on average. Its competing phases and elements may have used any of our builds. Put on one zero, their energies agreed within 0.13 meV per atom in nine of ten, but about one magnetic run in fifty ended in another state."}}, "run_times": {"relaxation_and_ground_state": ["r²SCAN+rVV10 single point, 3 runs (14 atoms): from 15 s (108 k-points) to 34 s (32 k-points, spin-polarised) on 4 vCPUs (Intel Xeon), summing to 67 s.", "r²SCAN+rVV10 relaxation (14 atoms, 32 k-points, 5 steps): 13 s on 16 vCPUs (Intel Xeon).", "r²SCAN+rVV10 single point with band energies (14 atoms, 32 k-points, bands at 57 k-points): 25 s on 16 vCPUs (Intel Xeon).", "r²SCAN+rVV10 single point with band energies (14 atoms, 32 k-points, bands at 18 k-points): 41 s on 4 vCPUs (Intel Xeon).", "r²SCAN+rVV10+SOC single point with band energies (14 atoms, 18 k-points, bands at 11 k-points): 14 s on 16 vCPUs (Intel Xeon).", "Together these used 21 vCPU-minutes."]}}